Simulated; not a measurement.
{"formula": "ZrNiSn", "space_group": "F-43m", "property": "the elastic constants, and the bulk, shear and Young's moduli, in a hybrid", "method": {"name": "small strains in a hybrid, starting from the crystal as relaxed in r²SCANh", "program": "dft", "run_in": "r²SCANh", "as_run": ["The DFT code strained the relaxed crystal in r²SCANh. Its stresses are corrected for a coarse k-mesh by runs of r²SCAN."], "in_general": "The crystal is strained slightly along each independent direction, in the hybrid that relaxed it and its own magnetic order. Each cell's atoms are relaxed on a coarse k-mesh, and r²SCAN's change of stress on a fine one corrects for that, except in a magnetic or correlated insulator, or where a strain nearly closes r²SCAN's gap. The moduli are Hill's means at 0 K. The DFT code relaxes the crystal and each strained cell's atoms, and gives the stresses. Our own scripts combine them and fit the constants."}, "notes": ["The DFT code strained the relaxed crystal in r²SCANh. Its stresses are corrected for a coarse k-mesh by runs of r²SCAN."], "values": {"bulk_modulus_in_GPa": 136, "shear_modulus_in_GPa": 84, "Young's_modulus_in_GPa": 210}, "structure": {"cell": {"a": 6.098}, "sites": [["Zr", "4a", 0, 0, 0], ["Ni", "4c", 0.25, 0.25, 0.25], ["Sn", "4b", 0.5, 0.5, 0.5]], "relaxed_in": "r²SCANh", "starting_structure": "a calculated one from the Materials Project"}, "notes_on_the_results": {"notes": ["Elastic constants in GPa (atoms relaxed under strains of about 1%): C₁₁ = 265, C₁₂ = 71.1, C₄₄ = 76.7.", "A polycrystal, by Hill's mean: bulk modulus 136 GPa, shear modulus 84.3 GPa, Young's modulus 210 GPa, Poisson's ratio 0.24.", "Held at the hybrid's lattice and not its own, and with its atoms relaxed, r²SCAN gives a bulk modulus of 136 GPa and a shear modulus of 82.5 GPa."]}, "run_times": {"this_calculation": ["r²SCAN relaxation in a fixed cell for the elastic constants, 3 runs (3 atoms, 1,024 k-points): from 8 s (1 step) to 36 s (5 steps) on 4 vCPUs (AMD EPYC), summing to 80 s.", "r²SCANh relaxation in a fixed cell for the elastic constants, 2 runs (3 atoms, 5×5×5 k-mesh, 3 steps): 29 s each on 16 vCPUs (AMD EPYC).", "r²SCAN single point for the elastic constants, 4 runs (3 atoms): from 2 s (5×5×5 k-mesh) to 10 s (1,024 k-points) on 4 vCPUs (AMD EPYC), summing to 21 s.", "Together these used 22 vCPU-minutes."]}}